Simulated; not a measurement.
{"formula": "ZnMn2O4", "space_group": "I4_1/amd", "property": "magnetic ground state among collinear orders", "method": {"name": "r²SCAN+U (U = 1.7 eV on Mn)", "program": "dft", "known_error": "On oxides and halides with a U in our tests, it told rightly whether a magnet has a net moment or is an antiferromagnet in 158 of 184, missed measured ordered moments by 0.3 μB on average, and gave an order to 10 of 11 that really have none. Its competing phases and elements may have used any of our builds. Put on one zero, their energies agreed within 0.13 meV per atom in nine of ten, but about one magnetic run in fifty ended in another state."}, "notes": ["The moments are spins alone, and a site's is that within a sphere whose radius is about 0.4 of its atom's shortest bond.", "In our tests on oxides, the gap in r²SCAN with a U missed measured ones by 0.5 eV on average, and was about as often too wide as too narrow."], "caution": "Some of these results are doubtful; see the notes after them.", "structure": {"origin_choice": 2, "cell": {"a": 5.721, "c": 9.265}, "sites": [["Zn", "4a", 0, 0.75, 0.125], ["Mn", "8d", 0, 0, 0.5], ["O", "16h", 0, 0.0237, 0.2546]], "relaxed_in": "r²SCAN+U (U = 1.7 eV on Mn)", "starting_structure": "a calculated one from the Materials Project"}, "values": {"magnetic_order": "antiferromagnetic", "kind_of_order_is_decided_in_this_method": true, "net_moment_μB_per_formula_unit": 0.0, "site_moments_μB": {"Mn": [3.33, -3.33], "O": [0.05, -0.05]}, "list_of_orders": [{"order": "the ground state's order (spins opposed in all of the Mn–Mn pairs at 2.86 Å, half at 3.08 Å and all at 5.45 Å)", "energy_meV_per_magnetic_atom": -43}, {"order": "spins opposed in all of the Mn–Mn pairs at 2.86 Å, half at 3.08 Å and none at 5.45 Å", "energy_meV_per_magnetic_atom": -40}, {"order": "spins opposed in half of the Mn–Mn pairs at 2.86 Å, 3/4 at 3.08 Å and half at 5.45 Å", "energy_meV_per_magnetic_atom": -27}, {"order": "spins opposed in half of the Mn–Mn pairs at 2.86 Å, half at 3.08 Å and half at 5.45 Å", "energy_meV_per_magnetic_atom": -23}, {"order": "parallel spins", "energy_meV_per_magnetic_atom": 0}]}, "measured": ["The measured magnetic order is antiferromagnetic, two-dimensional, with k = (0.526, 1, 0), down to 0.3 K, by neutron diffraction, on a single crystal and a powder (Disseler et al., Scientific Reports, 2015).", "A real order can be non-collinear, or repeat over a longer distance than any of the few arrangements that are calculated."], "ground_state": {"method": "r²SCAN+U", "program": "dft", "energy_above_hull_meV_per_atom": 0}, "notes_on_the_results": {"notes": ["By their coarse meshes of k-points, the list's energies can be several meV off.", "The crystal's relaxation began in space group C2/m with 14 atoms in the primitive cell, and ended within 0.03 Å of the higher symmetry of space group I4_1/amd.", "Spins are opposed in all of the Mn–Mn pairs at 2.86 Å and in half at 3.08 Å. The spins form alternating (110) layers, 2.0 Å apart.", "This is the lowest state found from eight collinear starts. The list's distances and energies, per Mn, are from rougher runs with fewer k-points, on the structure relaxed from parallel spins. With the two compared states relaxed and with the full k-points, this state lies 44 meV per Mn below parallel spins. The list leaves out further states, from −22 up.", "In its magnetic order, a distortion strains the crystal by up to 0.4%, which is averaged out in the structure that is given.", "The electrons with a U may settle in several states, and this is the lowest that a search found in this cell."]}}